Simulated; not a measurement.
{"material": "amorphous Ge₃₄Ti₃₄Ta₃₂ oxide", "family": "optical oxide films and glasses", "design": {"base": "Ta", "second": "Ge", "second_percent": 34, "third": "Ti", "third_percent": 34, "fourth": null, "fourth_percent": 0}, "nominal_atomic_percent": {"Ge": 10.76, "O": 68.35, "Ta": 10.13, "Ti": 10.76}, "method": "One cell of this glass, which learned potentials quenched from the melt and DFT then relaxed. One cell's values scatter about the glass's. Springs kept the hot anions from pairing. So fast a quench leaves more disorder than a real glass has, and the composition may really crystallise or unmix. VASP then calculated the cells in r²SCAN+rVV10 at one k-point, without spin. A cell counts as relaxed if no force is over 0.15 eV/Å. A learned potential proposes how the ions follow a strain or a field, and directions in which it slides are pinned. That can leave one cell's modulus a fifth too high. The moduli are Voigt's averages, an upper bound. Neighbours are counted within 1.32 times the cation's usual distance to its three nearest anions, and their means are over the cations. The mean bond length averages each kind of bond's median. The formation energy is from the elements' crystals and molecules, whose runs had their own cutoff and k-meshes, with no correction. The electrons' responses are plain r²SCAN's. The spectrum is of independent electrons on a finer mesh, with the empty bands raised by HSE06's shift. Tauc's line is fitted where α is 30,000 to 200,000 per cm, and no gap is given where it ends well below the cells' lowest transitions. The index is at 633 nm, from ε∞ in a finite field, with that spectrum's dispersion.", "check_against_measurements": {"summary": "Against measurements on dense films and bulk glasses of oxides and oxynitrides, this method's mean error, and its root-mean-square error in a change, were: density 1% low and 5% (45 cases); Young's modulus 18% low and 21% (29 cases); index 1% high and 3% (34 cases); dielectric constant κ 3% low and 37% (76 cases); Tauc gap 13% low and 23% (31 cases, and 1 with no value). Over amorphous materials of all sorts, they were 1% high and 2% for 50 bond lengths, and 1% high and 13% for 53 coordination numbers. No formation energy or thermal conductivity was compared.", "properties": {"density": {"bar": "met", "least_change_taken_as_resolved": "12%"}, "Young's modulus": {"bar": "missed, with an error in a change of 21% (23% among films), against a bar of 11% and 64% for predicting no change", "least_change_taken_as_resolved": "26%"}, "refractive index": {"bar": "missed, with an error in a change of 4.1% among films, against a bar of 3.5% and 19% for predicting no change", "least_change_taken_as_resolved": "7%"}, "dielectric constant κ": {"bar": "missed, with an error in a change of 37% (45% among films), against a bar of 15% and 90% for predicting no change", "least_change_taken_as_resolved": "57%"}, "Tauc gap": {"bar": "missed, with an error in a change of 23%, against a bar of 9% and 39% for predicting no change", "least_change_taken_as_resolved": "26%"}, "mean bond length": {"bar": "missed, with an error in a change of 2.7% among films, against a bar of 2% and 22% for predicting no change", "least_change_taken_as_resolved": "4%"}, "mean coordination number": {"bar": "missed, with an error in a change of 13% (15% among films), against a bar of 10% and 69% for predicting no change", "least_change_taken_as_resolved": "17%"}}}, "atoms_in_the_cell": {"Ge": 11, "O": 69, "Ta": 10, "Ti": 11}, "density_g_per_cm3": 5.038, "youngs_modulus_gpa": 76.519, "mean_coordination": 4.969, "mean_bond_length_angstrom": 1.867, "formation_energy_ev_per_atom": -2.667, "static_dielectric_constant": 14.585, "refractive_index": 2.001, "tauc_gap_ev": 4.581, "bulk_modulus_gpa": 51.821, "shear_modulus_gpa": 30.513, "electronic_dielectric_constant": 3.847, "hse06_gap_between_levels_at_gamma_ev": 4.627, "failures": [], "structure_from_the_learned_potential": {"cubic_cell_side_angstrom": 11.234, "positions_angstrom": {"Ge": [[8.037, 0.574, 3.116], [2.173, 6.312, 4.838], [8.16, 0.768, 0.395], [0.466, 10.901, 1.386], [9.545, 5.618, 6.526], [3.319, 9.837, 0.349], [8.894, 8.326, 5.367], [9.501, 10.28, 9.151], [10.55, 1.452, 7.413], [4.141, 6.56, 7.119], [5.935, 7.523, 4.841]], "O": [[4.09, 8.568, 1.253], [4.091, 10.054, 9.945], [7.908, 9.676, 9.032], [4.076, 1.646, 9.24], [9.38, 3.932, 2.721], [3.127, 10.68, 6.799], [6.654, 4.139, 2.608], [9.359, 5.07, 4.869], [4.438, 7.915, 8.166], [5.381, 6.263, 5.935], [2.132, 10.337, 1.665], [5.6, 10.314, 7.896], [8.652, 10.858, 1.728], [10.504, 8.885, 9.53], [9.419, 2.516, 6.622], [5.335, 0.764, 5.584], [3.324, 10.892, 3.899], [6.722, 0.302, 10.732], [9.447, 0.299, 10.382], [2.702, 2.458, 1.219], [1.922, 8.845, 10.915], [0.069, 3.521, 4.625], [7.322, 1.714, 1.876], [2.59, 4.651, 5.197], [5.564, 3.202, 7.575], [9.15, 2.351, 0.366], [7.424, 3.124, 5.311], [2.318, 1.926, 4.388], [0.772, 0.867, 2.632], [3.796, 4.655, 2.077], [5.45, 6.211, 0.709], [5.345, 7.137, 3.255], [4.473, 1.887, 3.054], [2.723, 6.951, 3.33], [8.216, 7.808, 1.188], [0.601, 0.706, 11.181], [10.322, 6.681, 2.323], [6.227, 8.614, 10.74], [1.92, 8.981, 8.229], [7.146, 10.869, 4.213], [9.76, 7.36, 6.55], [0.729, 1.499, 6.458], [7.942, 4.967, 0.235], [3.347, 2.343, 6.574], [8.214, 4.931, 7.425], [3.925, 0.312, 0.819], [7.768, 3.05, 9.06], [1.117, 6.273, 9.273], [7.4, 0.93, 7.114], [7.29, 6.398, 9.497], [2.576, 6.182, 0.586], [9.991, 4.942, 9.521], [10.247, 11.016, 7.766], [0.947, 4.546, 2.198], [2.717, 7.16, 6.249], [5.606, 9.083, 5.55], [9.272, 1.455, 3.934], [3.97, 5.214, 8.167], [10.854, 2.356, 8.905], [3.222, 3.714, 10.305], [1.806, 3.644, 7.821], [8.285, 9.646, 6.3], [7.657, 7.3, 4.691], [10.82, 9.428, 1.26], [5.404, 2.84, 0.445], [0.643, 3.669, 10.886], [9.691, 8.904, 3.919], [11.065, 4.933, 7.111], [0.449, 6.3, 4.626]], "Ta": [[3.778, 3.305, 8.25], [2.218, 4.363, 0.721], [2.782, 0.896, 2.579], [3.542, 0.685, 5.518], [6.68, 10.673, 6.141], [10.825, 5.17, 3.34], [6.98, 6.951, 0.007], [0.996, 8.145, 9.508], [1.547, 3.125, 5.719], [4.01, 6.817, 1.918]], "Ti": [[8.042, 3.68, 1.538], [10.816, 2.129, 10.696], [8.222, 4.754, 9.376], [9.092, 3.049, 4.81], [6.279, 10.096, 9.71], [3.805, 9.585, 8.144], [9.638, 8.368, 2.172], [5.093, 3.328, 2.2], [0.411, 4.615, 8.822], [3.998, 1.977, 11.013], [7.309, 2.781, 7.232]]}}, "structure_relaxed_by_dft": {"cubic_cell_side_angstrom": 11.179, "positions_angstrom": {"Ge": [[8.2, 0.488, 3.165], [2.08, 6.28, 4.847], [8.178, 0.814, 0.374], [0.047, 10.849, 1.459], [9.567, 5.617, 6.463], [3.212, 9.817, 0.27], [8.91, 8.28, 5.322], [9.398, 10.223, 9.061], [10.485, 1.457, 7.404], [4.017, 6.552, 7.102], [5.912, 7.474, 4.806]], "O": [[3.948, 8.599, 1.287], [4.03, 10.075, 9.836], [7.829, 9.546, 9.025], [4.05, 1.621, 9.251], [9.24, 3.783, 2.737], [3.354, 10.76, 6.519], [6.538, 4.038, 2.744], [9.287, 5.032, 4.828], [4.34, 7.972, 8.051], [5.147, 6.246, 5.804], [1.892, 10.442, 1.378], [5.616, 10.295, 7.851], [9.176, 11.066, 1.7], [10.444, 8.858, 9.45], [9.35, 2.568, 6.668], [5.612, 0.822, 5.413], [3.298, 10.799, 3.762], [6.701, 0.242, 10.779], [9.352, 0.356, 10.233], [2.771, 2.444, 1.274], [1.934, 8.708, 10.729], [0.041, 3.46, 4.607], [7.363, 1.538, 1.948], [2.531, 4.623, 5.155], [5.56, 3.131, 7.594], [8.974, 2.471, 0.284], [7.33, 3.09, 5.364], [2.237, 1.893, 4.306], [0.63, 0.66, 2.807], [3.749, 4.683, 2.145], [5.323, 6.181, 0.681], [5.432, 7.169, 3.166], [4.395, 1.848, 3.271], [2.769, 6.99, 3.427], [8.109, 7.832, 1.21], [0.334, 0.918, 0.182], [10.226, 6.394, 2.121], [6.075, 8.564, 10.716], [1.881, 9.205, 8.074], [7.313, 10.566, 4.113], [9.853, 7.349, 6.489], [0.719, 1.481, 6.45], [7.836, 4.994, 0.329], [3.418, 2.362, 6.443], [8.22, 5.022, 7.402], [3.911, 0.296, 0.869], [7.749, 3.087, 9.044], [1.173, 6.286, 9.077], [7.451, 0.842, 7.215], [7.261, 6.43, 9.473], [2.51, 6.198, 0.638], [9.982, 4.924, 9.493], [10.195, 10.957, 7.698], [0.952, 4.36, 2.176], [2.49, 7.071, 6.342], [5.613, 9.044, 5.532], [9.291, 1.396, 4.13], [3.979, 5.194, 8.161], [10.845, 2.385, 8.863], [3.332, 3.715, 10.32], [1.845, 3.578, 7.796], [8.342, 9.592, 6.302], [7.633, 7.187, 4.833], [10.795, 9.17, 1.176], [5.478, 2.787, 0.622], [0.712, 3.758, 10.774], [9.689, 8.73, 3.823], [11.059, 4.868, 7.036], [0.383, 6.258, 4.47]], "Ta": [[3.789, 3.272, 8.224], [2.262, 4.368, 0.719], [2.576, 0.809, 2.504], [3.79, 0.838, 5.217], [6.707, 10.566, 6.124], [10.756, 4.982, 3.282], [6.891, 6.918, 0.045], [1.003, 8.169, 9.277], [1.549, 3.05, 5.688], [3.965, 6.846, 1.947]], "Ti": [[7.855, 3.651, 1.558], [10.688, 2.317, 10.659], [8.21, 4.808, 9.283], [8.988, 3.047, 4.843], [6.203, 10.031, 9.69], [3.757, 9.678, 7.978], [9.66, 8.1, 2.103], [4.955, 3.282, 2.35], [0.468, 4.615, 8.753], [4.081, 1.945, 11.033], [7.299, 2.656, 7.258]]}}, "run_times": ["melt and quench on the learned potential PET-MAD-S 1.6 (with VASP's single points, to correct its pressure), 6 runs (98 to 101 atoms): 8,065 to 34,703 s each on 4 vCPUs (AMD EPYC, Intel Xeon).", "r²SCAN+rVV10 relaxation in VASP, 6 runs (98 to 101 atoms): 588 to 3,492 s each on 16 vCPUs (AMD EPYC, Intel Xeon).", "r²SCAN response to a field in VASP, 4 runs (101 atoms): 2,905 to 4,115 s each on 16 vCPUs (AMD EPYC).", "r²SCAN+rVV10 force constants in VASP, 4 runs (101 atoms): 1,153 to 1,475 s each on 16 vCPUs (AMD EPYC, Intel Xeon).", "r²SCAN+rVV10 elastic constants in VASP, 5 runs (98 to 101 atoms): 2,024 to 2,938 s each on 16 vCPUs (AMD EPYC, Intel Xeon).", "HSE06 levels in VASP, 4 runs (101 atoms): 378 to 484 s each on 16 vCPUs (AMD EPYC, Intel Xeon).", "r²SCAN optical spectrum in VASP, 4 runs (101 atoms): 697 to 969 s each on 16 vCPUs (AMD EPYC, Intel Xeon).", "r²SCAN response to a field in VASP (again, by damped steps, as the Born charges had missed their sum rule), 2 runs (101 atoms): 2,538 to 3,798 s each on 16 vCPUs (AMD EPYC, Intel Xeon).", "r²SCAN+rVV10 elastic constants in VASP, with no result: 1,837 s on 16 vCPUs (Intel Xeon)."]}